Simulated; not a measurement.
{"formula": "SrCo2Fe(PO4)3", "space_group": "Imma", "property": "electric field gradients and quadrupole couplings", "method": {"name": "r²SCAN+U (U = 2.3 eV on Co and 2.5 eV on Fe)", "program": "dft", "known_error": "In our tests on 74 crystals, none a known magnet or with a U, 83 quadrupole couplings lay typically 10% from the measured ones, but small ones can be far off, and in four salts with nearly degenerate d orbitals Fe's Mössbauer splittings were mostly 1.6 to 3 times too large."}, "notes": ["The gradients are for atoms at rest. Vzz is the tensor's principal value of largest size. A coupling is the size of eQVzz/h, for the isotope's tabulated quadrupole moment Q (Stone, IAEA, INDC(NDS)-0833, 2021). A site's number counts its element's sites in the structure's order.", "The gradients are those of the magnetic state, whose order, uneven filling of the orbitals or slight distortion can give a site a gradient or an asymmetry that the structure's symmetry forbids. Where it makes a site's atoms differ, the largest is given. An NQR line leaves out the hyperfine field of that order, which would split it.", "The remaining notes are on the crystal's structure and ground state.", "In our tests on oxides, the gap in r²SCAN with a U missed measured ones by 0.5 eV on average, and was about as often too wide as too narrow.", "r²SCAN+U can choose the wrong magnetic order, or give one to a crystal that really has none."], "caution": "Some of these results are doubtful; see the notes after them.", "structure": {"cell": {"a": 10.425, "b": 13.293, "c": 6.563}, "sites": [["Sr", "4e", 0, 0.25, 0.4041], ["Co", "8g", 0.25, 0.6329, 0.25], ["Fe", "4a", 0, 0, 0], ["P", "4e", 0, 0.25, 0.9102], ["P", "8g", 0.25, 0.0722, 0.25], ["O", "8h", 0, 0.1564, 0.046], ["O", "8i", 0.1172, 0.25, 0.765], ["O", "16j", 0.1386, 0.0043, 0.7957], ["O", "16j", 0.2105, 0.1359, 0.4323]], "relaxed_in": "r²SCAN+U (U = 2.3 eV on Co and 2.5 eV on Fe)", "starting_structure": "a calculated one from the Materials Cloud three-dimensional crystals database, as copied in the data set Massive Atomic Diversity"}, "values": {"sites": {"Sr": {"Vzz_1e21_V_per_m2": 5.51, "asymmetry": 0.79, "isotope": "87Sr", "quadrupole_coupling_size_MHz": 40.7, "highest_NQR_line_MHz": 6.42}, "Co": {"Vzz_1e21_V_per_m2": -9.31, "asymmetry": 0.83, "Vzz_axis": "along b", "isotope": "59Co", "quadrupole_coupling_size_MHz": 94.6, "highest_NQR_line_MHz": 18.8}, "Fe": {"Vzz_1e21_V_per_m2": 8.22, "asymmetry": 0.51}, "P1": {"Vzz_1e21_V_per_m2": -0.78, "asymmetry": 0.44}, "P2": {"Vzz_1e21_V_per_m2": -3.26, "asymmetry": 0.87}, "O1": {"Vzz_1e21_V_per_m2": 8.86, "asymmetry": 0.53, "isotope": "17O", "quadrupole_coupling_size_MHz": 5.48, "highest_NQR_line_MHz": 1.57}, "O2": {"Vzz_1e21_V_per_m2": 7.95, "asymmetry": 0.46, "isotope": "17O", "quadrupole_coupling_size_MHz": 4.92, "highest_NQR_line_MHz": 1.42}, "O3": {"Vzz_1e21_V_per_m2": 8.87, "asymmetry": 0.82, "isotope": "17O", "quadrupole_coupling_size_MHz": 5.49, "highest_NQR_line_MHz": 1.5}, "O4": {"Vzz_1e21_V_per_m2": 9.15, "asymmetry": 0.52, "isotope": "17O", "quadrupole_coupling_size_MHz": 5.67, "highest_NQR_line_MHz": 1.62}}}, "ground_state": {"method": "r²SCAN+U", "program": "dft", "energy_above_hull_meV_per_atom": 0, "magnetic_order": "antiferromagnetic"}, "notes_on_the_results": {"notes": ["By Löwdin's projections, Co's d orbitals hold 7.21 electrons, and dxy + dx²−y² − (dxz + dyz)/2 − dz² is −0.28, with z along the axis of Vzz. These counts move charge from anions to cations, so they compare only between sites with like neighbours, and to about 0.03 electron. A positive imbalance makes Vzz more positive, but uneven p orbitals, which aren't counted, often outweigh it.", "Where the asymmetry is near 1, Vzz's sign and axis say little.", "The remaining notes are on the crystal's structure and ground state.", "The electrons with a U may settle in several states, and this is the lowest that a search found in this cell."]}, "run_times": {"this_property": ["r²SCAN+U single point with electric field gradients (76 atoms, 48 k-points, spin-polarised): 1.9 min on 16 vCPUs (AMD EPYC).", "r²SCAN+U single point (76 atoms, 48 k-points, spin-polarised): 2.3 min on 16 vCPUs (AMD EPYC).", "Together these used 68 vCPU-minutes."]}}